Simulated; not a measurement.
{"formula": "Nb5P3", "space_group": "Pnma", "property": "relaxed structure and formation energy", "method": {"name": "r²SCAN", "program": "dft", "known_error": "On compounds other than oxides and halides in our tests, it missed measured formation enthalpies by 0.06 eV per atom and volumes by 1.6% on average. Its competing phases and elements may have used any of our builds. Put on one zero, their energies agreed within 0.13 meV per atom in nine of ten, but about one magnetic run in fifty ended in another state."}, "notes": ["A learned potential took the relaxation's first steps, and DFT finished it. No distortion of lower symmetry was looked for, except any that an order of spins or orbitals brings, so the crystal may be unstable against one.", "The hull is built from a list of measured and predicted phases of these elements, in the same method. Most of those were relaxed by a learned potential and then loosely by DFT, which in a few left the potential's cell as it was.", "In our tests the cohesive energies of 22 transition metals missed by 0.4 eV per atom on average, and a compound carries its elements' errors in proportion.", "The states at the Fermi level are averaged over about 0.1 eV.", "A label such as Nb1 counts that element's sites, in the structure's order.", "The formation energy is relative to bcc Nb and black P (measured enthalpies usually start from red P or else from white P, which lies higher).", "Our list of phases has no other structure of this formula, so none was compared."], "structure": {"cell": {"a": 25.463, "b": 3.443, "c": 11.512}, "sites": [["Nb", "4c", 0.0006, 0.25, 0.108], ["Nb", "4c", 0.0356, 0.25, 0.415], ["Nb", "4c", 0.0455, 0.25, 0.6942], ["Nb", "4c", 0.1517, 0.25, 0.5563], ["Nb", "4c", 0.177, 0.25, 0.9592], ["Nb", "4c", 0.2404, 0.25, 0.3444], ["Nb", "4c", 0.2739, 0.25, 0.6197], ["Nb", "4c", 0.3623, 0.25, 0.8429], ["Nb", "4c", 0.3758, 0.25, 0.2887], ["Nb", "4c", 0.3987, 0.25, 0.568], ["P", "4c", 0.0728, 0.25, 0.919], ["P", "4c", 0.1586, 0.25, 0.1875], ["P", "4c", 0.1969, 0.25, 0.7456], ["P", "4c", 0.2802, 0.25, -0.0005], ["P", "4c", 0.4232, 0.25, 0.0518], ["P", "4c", 0.451, 0.25, 0.7493]], "relaxed_in": "r²SCAN", "before_relaxation": {"source": "a calculated one from the Materials Project", "space_group": "Pnma", "cell": {"a": 25.539, "b": 3.445, "c": 11.545}, "sites": [["Nb", "4c", 0.0007, 0.25, 0.1074], ["Nb", "4c", 0.0356, 0.25, 0.4144], ["Nb", "4c", 0.0455, 0.25, 0.6937], ["Nb", "4c", 0.1517, 0.25, 0.5563], ["Nb", "4c", 0.177, 0.25, 0.9592], ["Nb", "4c", 0.2402, 0.25, 0.3443], ["Nb", "4c", 0.2742, 0.25, 0.6204], ["Nb", "4c", 0.3625, 0.25, 0.8432], ["Nb", "4c", 0.3756, 0.25, 0.2882], ["Nb", "4c", 0.399, 0.25, 0.5679], ["P", "4c", 0.0729, 0.25, 0.9186], ["P", "4c", 0.1581, 0.25, 0.1878], ["P", "4c", 0.1971, 0.25, 0.7455], ["P", "4c", 0.2801, 0.25, 0.0003], ["P", "4c", 0.4232, 0.25, 0.051], ["P", "4c", 0.451, 0.25, 0.7493]]}}, "values": {"formation_energy_eV_per_atom": -0.985, "energy_above_hull_meV_per_atom": 0, "cohesive_energy_eV_per_atom": 6.27, "band_gap_eV": 0.0, "states_at_fermi_level_per_eV_per_atom": 0.52, "unenhanced_sommerfeld_coefficient_mJ_per_K2_per_mol_of_atoms": 1.23, "density_g_per_cm3": 7.34, "volume_Å3_per_atom": 15.77, "magnetic_order": "none", "dimensions_of_bonding": 3, "is_polar": false, "nearest_neighbours_Å": {"Nb–P": 2.44}, "neighbours": {"Nb1, Nb2 and Nb8": "5 P at 2.50 to 2.89 Å and 10 Nb at 2.97 to 3.44 Å", "Nb3": "4 P (1 at 2.49, 2 at 2.51 and 1 at 2.68 Å) and 10 Nb at 2.86 to 3.44 Å", "Nb4 and Nb7": "5 P at 2.44 to 2.60 Å and 10 Nb at 2.82 to 3.44 Å", "Nb5": "4 P (1 at 2.51, 2 at 2.67 and 1 at 2.69 Å) and 10 Nb (8 at 2.82 to 3.02 and 2 at 3.44 Å)", "Nb6": "5 P (2 at 2.53, 2 at 2.61 and 1 at 2.76 Å) and 11 Nb at 3.02 to 3.51 Å", "Nb9": "5 P (2 at 2.58, 2 at 2.63 and 1 at 2.98 Å) and 11 Nb at 2.86 to 3.51 Å", "Nb10": "5 P (1 at 2.48, 2 at 2.54 and 2 at 2.64 Å) and 10 Nb at 2.87 to 3.44 Å", "P1": "9 Nb at 2.54 to 2.85 Å", "P2 and P4": "8 Nb at 2.53 to 2.76 Å", "P3": "7 Nb at 2.44 to 2.61 Å", "P5": "9 Nb at 2.51 to 2.98 Å", "P6": "7 Nb at 2.48 to 2.67 Å"}, "lowest_mixture_of_other_formulas": [{"formula": "Nb7P4", "space_group": "C2/m", "share_of_atoms": 0.917, "formation_energy_eV_per_atom": -0.972, "structure_is_from": "the Materials Project"}, {"formula": "NbP", "space_group": "I4_1md", "share_of_atoms": 0.083, "formation_energy_eV_per_atom": -1.107, "structure_is_from": "the Materials Project"}], "energy_above_that_mixture_meV_per_atom": -1}, "notes_on_the_results": {"notes": ["Through its 4 to 5 P, each Nb shares a face with 0 to 1 Nb, edges with 7 to 11 Nb, and corners with 11 to 18 Nb (Nb–P–Nb 85 to 145°).", "The relaxed crystal is itself among the listed phases, one from the Materials Project, and the Materials Project or the COD lists a sample in its space group.", "No lower state came from starting with parallel spins."]}, "run_times": {"relaxation_and_ground_state": ["The learned potential PET-MAD, first guess at the structure, which DFT may not use (64 atoms): 11 s on 4 vCPUs (AMD EPYC).", "r²SCAN single point, 5 runs (64 atoms): from 20 s (32 k-points, light settings) to 53 s (84 k-points) on 16 vCPUs (AMD EPYC), summing to 2.9 min.", "r²SCAN relaxation (64 atoms, 48 k-points, 6 steps): 58 s on 16 vCPUs (AMD EPYC).", "r²SCAN single point with band energies (64 atoms, 54 k-points, bands at 68 k-points): 1.8 min on 16 vCPUs (AMD EPYC).", "Together these used 91 vCPU-minutes."]}}